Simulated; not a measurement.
{"material": "amorphous Si₈₄P₁₆ oxide", "family": "silicate glasses and oxynitrides", "design": {"base": "Si", "second": "P", "second_percent": 16, "third": null, "third_percent": 0, "fourth": null, "fourth_percent": 0, "nitrogen": 0}, "nominal_atomic_percent": {"O": 67.53, "P": 5.19, "Si": 27.27}, "method": "The learned potential PET-MAD-S 1.6 cooled 6 melts of about 101 atoms (starting temperature 4400 to 4500 K) at 97 to 99 K/ps, with its pressure corrected to DFT's, to 45% of their starting temperature, and then to 300 K in a few ps. r²SCAN+rVV10 then relaxed each glass's atoms and volume at 0 K. Springs kept the hot anions from pairing. So fast a quench leaves more disorder than a real glass has, and the composition may really crystallise or unmix. VASP then calculated the cells in r²SCAN+rVV10 at one k-point, without spin. A cell counts as relaxed if no force is over 0.15 eV/Å. A learned potential proposes how the ions follow a strain or a field, and directions in which it slides are pinned. That can leave one cell's modulus a fifth too high. The moduli are Voigt's averages, an upper bound. Neighbours are counted within 1.32 times the cation's usual distance to its three nearest anions, and their means are over the cations. The mean bond length averages each kind of bond's median. The formation energy is from the elements' crystals and molecules, whose runs had their own cutoff and k-meshes, with no correction. The electrons' responses are plain r²SCAN's. The spectrum is of independent electrons on a finer mesh, with the empty bands raised by HSE06's shift. Tauc's line is fitted where α is 30,000 to 200,000 per cm, and no gap is given where it ends well below the cells' lowest transitions. The index is at 633 nm, from ε∞ in a finite field, with that spectrum's dispersion.", "check_against_measurements": {"summary": "Against measurements on dense films and bulk glasses of oxides and oxynitrides, this method's mean error, and its root-mean-square error in a change, were: density 1% low and 5% (45 cases); Young's modulus 18% low and 21% (29 cases); index 1% high and 3% (34 cases); dielectric constant κ 3% low and 37% (76 cases); Tauc gap 13% low and 23% (31 cases, and 1 with no value). Over amorphous materials of all sorts, they were 1% high and 2% for 50 bond lengths, and 1% high and 13% for 53 coordination numbers. No formation energy or thermal conductivity was compared.", "properties": {"density": {"bar": "met", "least_change_taken_as_resolved": "12%"}, "Young's modulus": {"bar": "missed, with an error in a change of 21% (23% among films), against a bar of 11% and 64% for predicting no change", "least_change_taken_as_resolved": "26%"}, "refractive index": {"bar": "missed, with an error in a change of 4.1% among films, against a bar of 3.5% and 19% for predicting no change", "least_change_taken_as_resolved": "7%"}, "dielectric constant κ": {"bar": "missed, with an error in a change of 37% (45% among films), against a bar of 15% and 90% for predicting no change", "least_change_taken_as_resolved": "57%"}, "Tauc gap": {"bar": "missed, with an error in a change of 23%, against a bar of 9% and 39% for predicting no change", "least_change_taken_as_resolved": "26%"}, "mean bond length": {"bar": "missed, with an error in a change of 2.7% among films, against a bar of 2% and 22% for predicting no change", "least_change_taken_as_resolved": "4%"}, "mean coordination number": {"bar": "missed, with an error in a change of 13% (15% among films), against a bar of 10% and 69% for predicting no change", "least_change_taken_as_resolved": "17%"}}}, "density_g_per_cm3": {"mean": 2.289, "standard_error": 0.053, "cells": 6}, "youngs_modulus_gpa": {"mean": 59.262, "standard_error": 2.34, "cells": 6}, "refractive_index": {"mean": 1.478, "standard_error": 0.016, "cells": 4}, "static_dielectric_constant": {"mean": 3.938, "standard_error": 0.113, "cells": 4}, "tauc_gap_ev": {"mean": 7.845, "standard_error": 0.101, "cells": 4}, "mean_coordination": {"mean": 4.015, "standard_error": 0.013, "cells": 6}, "mean_bond_length_angstrom": {"mean": 1.611, "standard_error": 0.001, "cells": 6}, "formation_energy_ev_per_atom": {"mean": -2.816, "standard_error": 0.01, "cells": 6}, "reuss_lower_bound_on_youngs_modulus_gpa": 50.333, "neighbours": {"O": {"P": {"number": 0.311, "median_distance_angstrom": 1.555}, "Si": {"number": 1.618, "median_distance_angstrom": 1.622}}, "P": {"O": {"number": 3.969, "median_distance_angstrom": 1.555}}, "Si": {"O": {"number": 4.024, "median_distance_angstrom": 1.622}}}, "spectrum": {"note": "Near and below the gap it includes the defect states that so fast a quench leaves.", "photon_energy_ev": [6.8, 7.3, 7.8, 8.3, 8.8, 9.3, 9.8, 10.3, 10.8], "epsilon_2": [0.007, 0.025, 0.05, 0.085, 0.184, 0.386, 0.693, 1.085, 1.443]}, "notes_on_the_results": {"remarks": ["HSE06's highest filled and lowest empty levels at Γ, which may be a defect's, lie 6.64, 6.32, 6.23, 4.58 eV apart in the cells. It puts the six levels on each side of the gap 1.14 eV further apart, on average, than r²SCAN does.", "Tauc's line is fitted to the cells' mean r²SCAN spectrum of independent electrons, raised by that much, where α is 30,000 to 200,000 cm⁻¹. α first reaches 10,000 cm⁻¹ at 7.65 eV and 100,000 cm⁻¹ at 9.30 eV.", "The cells' own indices are 1.505, 1.504, 1.461, 1.440, and those cells' mean density is 2.293 g/cm³."]}, "run_times": ["melt and quench on the learned potential PET-MAD-S 1.6, 4 runs (102 atoms): 7,187 to 7,778 s each on 4 vCPUs (AMD EPYC).", "r²SCAN+rVV10 relaxation in VASP, 6 runs (98 to 102 atoms): 264 to 1,124 s each on 16 vCPUs (AMD EPYC, Intel Xeon).", "r²SCAN response to a field in VASP, 4 runs (98 to 102 atoms): 877 to 1,193 s each on 16 vCPUs (AMD EPYC, Intel Xeon).", "r²SCAN+rVV10 force constants in VASP, 4 runs (98 to 102 atoms): 394 to 978 s each on 16 vCPUs (AMD EPYC).", "r²SCAN+rVV10 elastic constants in VASP, 6 runs (98 to 102 atoms): 722 to 1,436 s each on 16 vCPUs (AMD EPYC, Intel Xeon).", "HSE06 levels in VASP, 4 runs (98 to 102 atoms): 115 to 162 s each on 16 vCPUs (AMD EPYC, Intel Xeon).", "r²SCAN optical spectrum in VASP, 4 runs (98 to 102 atoms): 301 to 1,085 s each on 16 vCPUs (AMD EPYC, Intel Xeon).", "melt and quench on the learned potential PET-MAD-S 1.6 (with VASP's single points, to correct its pressure), 2 runs (98 atoms): 4,792 to 4,874 s each on 4 vCPUs (AMD EPYC).", "r²SCAN response to a field in VASP (again, by damped steps, as the Born charges had missed their sum rule), 2 runs (98 to 102 atoms): 1,338 to 2,872 s each on 16 vCPUs (AMD EPYC, Intel Xeon)."]}